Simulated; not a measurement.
{"formula": "Sr2MnSbO6", "space_group": "I4/m", "property": "electronic permittivity and Born charges", "method": {"name": "HSE06 perturbation theory, with the ions held, on the structure from r²SCAN+U (U = 1.7 eV on Mn), in its magnetic order", "program": "dft", "known_error": "In our tests of HSE06 on 15 magnetic insulators, beside four in which it gave no value or didn't finish, the electronic permittivity was typically 6% from the measured one, and no crystal's mean error was much over 10%, except in two compounds of Eu, whose values were 20 and 51% too high."}, "notes": ["The indices and the reflectance, at normal incidence, hold well below the gap and above the vibrations, and the polarisability is by Clausius and Mossotti's relation. A single permittivity is a mean over directions, and the single index and the reflectance follow from the mean electronic permittivity. The principal indices are listed lowest first, and the birefringence is their spread.", "Tensors have x along a and y in the plane of a and b, and a Born tensor is that of the atom at its site's listed position, with a row for each direction of the field. An element's sites are numbered in the structure's order.", "The structure's stability wasn't tested in HSE06.", "The values leave out spin–orbit coupling.", "The remaining notes are on the crystal's structure and ground state.", "In our tests on oxides, the gap in r²SCAN with a U missed measured ones by 0.5 eV on average, and was about as often too wide as too narrow.", "r²SCAN+U can choose the wrong magnetic order, or give one to a crystal that really has none."], "caution": "Some of these results are doubtful; see the notes after them.", "values": {"electronic_permittivity": 4.28, "refractive_index": 2.07, "principal_refractive_indices": [2.019, 2.095, 2.095], "birefringence": 0.075, "reflectance_below_the_gap": 0.121, "electronic_polarisability_Å3_per_formula_unit": 15.6, "electronic_permittivity_tensor": [[4.39, 0, 0], [0, 4.39, 0], [0, 0, 4.08]], "born_charges_e": [{"site": "Sr", "mean": 2.54, "tensor": [[2.48, 0.01, 0], [-0.01, 2.48, 0], [0, 0, 2.67]]}, {"site": "Mn", "mean": 3.74, "tensor": [[4.12, 0.36, 0], [-0.36, 4.12, 0], [0, 0, 2.98]]}, {"site": "Sb", "mean": 5.3, "tensor": [[5.78, -0.56, 0], [0.56, 5.78, 0], [0, 0, 4.34]]}, {"site": "O1", "mean": -2.23, "tensor": [[-1.93, 0.04, 0], [-0.04, -1.93, 0], [0, 0, -2.81]]}, {"site": "O2", "mean": -2.42, "tensor": [[-2.64, -1.1, 0], [-1.15, -2.85, 0], [0, 0, -1.76]]}]}, "structure": {"cell": {"a": 5.459, "c": 8.385}, "sites": [["Sr", "4d", 0, 0.5, 0.25], ["Mn", "2a", 0, 0, 0], ["Sb", "2b", 0, 0, 0.5], ["O", "4e", 0, 0, 0.2665], ["O", "8h", 0.1999, 0.2915, 0]], "relaxed_in": "r²SCAN+U (U = 1.7 eV on Mn)", "starting_structure": "a calculated one from the Materials Project"}, "ground_state": {"method": "r²SCAN+U", "program": "dft", "energy_above_hull_meV_per_atom": 0, "magnetic_order": "ferromagnetic"}, "notes_on_the_results": {"notes": ["Where the gap without exact exchange is narrow or closed, as it is here, HSE06's electronic permittivity can be far off.", "The remaining notes are on the crystal's structure and ground state.", "The gap depends on the magnetic order: on the k-points of the final runs in r²SCAN+U, an order with opposed spins at +8.4 meV per Mn has a gap about 0.5 eV wider than the given order's."]}, "run_times": {"this_property": ["HSE06 single point (10 atoms, 4×4×4 k-mesh, spin-polarised): 44 s on 16 vCPUs (Intel Xeon).", "HSE06 DFPT permittivity and Born charges with their ground state (10 atoms, 4×4×4 k-mesh, further k-points of its own for the field's response, spin-polarised): 7.1 min on 16 vCPUs (Intel Xeon).", "Together these used 2.1 vCPU-hours."]}}